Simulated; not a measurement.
{"formula": "TlAg2HgF8", "space_group": "F222", "property": "band gap", "method": {"name": "HSE06, without phonons or spin–orbit coupling, but for the values that name the coupling", "program": "dft", "known_error": "We have no test on such magnets, and in our tests on 44 magnetic insulators of 3d metals HSE06 missed the measured gap by 0.7 eV on average."}, "notes": ["Whether the gap is direct is judged in the zone of the magnetic cell, which is twice as large as the crystal's primitive cell and folds its bands.", "That is with the moments along c, and is only an estimate, since a magnet's band edges may be other states in the two methods.", "The remaining notes are on the crystal's structure and ground state.", "r²SCAN can choose the wrong magnetic order, or give one to a crystal that really has none."], "caution": "The crystal's structure or ground state is in some doubt; see the notes after the results.", "values": {"band_gap_eV": 1.56, "gap_type": "indirect", "least_direct_gap_eV": 1.6, "band_gap_with_spin_orbit_eV": 1.48, "sizes_of_the_largest_moments_within_atomic_spheres_μB": {"Ag": 0.61}}, "structure": {"cell": {"a": 7.674, "b": 8.109, "c": 10.906}, "sites": [["Tl", "4a", 0, 0, 0], ["Ag", "4b", 0, 0, 0.5], ["Ag", "4c", 0.25, 0.25, 0.25], ["Hg", "4d", 0.25, 0.25, 0.75], ["F", "16k", 0.0425, 0.2417, 0.1197], ["F", "16k", 0.2296, 0.0359, 0.88]], "relaxed_in": "r²SCAN", "starting_structure": "a calculated one from the Alexandria database"}, "ground_state": {"method": "r²SCAN", "program": "dft", "energy_above_hull_meV_per_atom": 11, "band_gap_eV": 0.46, "band_gap_with_spin_orbit_eV": 0.38, "magnetic_order": "antiferromagnetic", "kind_of_order_is_decided_in_this_method": false}, "notes_on_the_results": {"notes": ["The gap with spin–orbit coupling is HSE06's, less the 0.08 eV that the coupling takes from the gap in r²SCAN on this structure.", "The coupling changes the ground state's gap by at most a third, and on average narrows its direct gaps by under a third of the least one, so the bands are taken not to be inverted by it.", "The remaining notes are on the crystal's structure and ground state.", "The crystal's relaxation began in space group I-4m2 with 12 atoms in the primitive cell, and didn't keep that symmetry.", "The magnetic order is undecided, since the states that were compared may fill their orbitals differently.", "Against the structure on which the magnetic orders were first compared, the lowest one's relaxation strains the crystal by up to 4.4% and shifts atoms by up to 0.34 Å."]}, "run_times": {"this_property": ["HSE06 single point with band energies (24 atoms, 3×3×3 k-mesh, bands at 7 k-points, spin-polarised): 49 s on 16 vCPUs (AMD EPYC)."]}}